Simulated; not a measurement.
{"formula": "Ge2TeSe", "space_group": "Pm", "property": "a calculation that gave no result", "of": {"calculation": "a search for hops in a learned potential", "settings": {"ion": "Se", "by": "vacancy"}}, "method": {"name": "a search for hops in a learned potential, for the crystal as relaxed in r²SCAN+rVV10", "program": "UPET 0.3.1, and the DFT code"}, "caution": "The crystal's structure or ground state is in some doubt; see the notes after the results.", "structure": {"cell": {"a": 4.276, "b": 4.045, "c": 5.91, "beta": 94.32}, "sites": [["Ge", "1a", 0, 0, 0], ["Ge", "1b", 0.4645, 0.5, 0.4688], ["Te", "1a", 0.9223, 0, 0.5162], ["Se", "1b", 0.3965, 0.5, 0.03]], "relaxed_in": "r²SCAN+rVV10", "starting_structure": "an ordered model of a disordered alloy, made by putting other elements into a structure from the Materials Project or the Crystallography Open Database and relaxing it with the learned potential PET-OMat"}, "ground_state": {"method": "r²SCAN+rVV10", "program": "dft", "energy_above_hull_meV_per_atom": 58, "magnetic_order": "none"}, "notes_on_the_results": {"notes": ["No barrier is given for Se by vacancies, since the search in the learned potential failed to reach the saddle of a hop that may decide the barrier, and a second search, in PET-OMat, gave no sound path either. So DFT had no sound path to calculate. The search ran in the learned potential PET-MAD, in a supercell of 48 atoms that repeats every 11.1 Å, with the crystal's lattice held. The vacancy and its saddles were then relaxed again in a cell of 288 atoms (20.2 Å), whose energies are given. The vacancy is on a single site (1 atom of Ge has moved 1.0 Å). Energies are counted from the vacancy's lowest form. The lowest hop is one of 4.04 Å along b, with its saddle at 1.54 eV. Of 4 candidate hops, 1 was followed to a saddle. As the potential relaxes them, without DFT, the hops that it followed to a saddle cross the crystal along b at 1.54 eV, which is at best an upper limit. That figure doesn't count as a value. Halfway along, and roughly relaxed by the potential in the smaller cell, one hop whose saddle wasn't reached lies at 1.18 eV. The search broke down there, so that is no result. Its band had its highest image at 8.59 eV when given up, which is no result either. The search was then repeated with PET-OMat as the potential. As the potential relaxes them, without DFT, the hops that it followed to a saddle cross the crystal along b at 2.32 eV, which fails a check and may be far off. That figure doesn't count as a value. Halfway along, and roughly relaxed by the potential in the smaller cell, one hop whose saddle wasn't reached lies at 1.82 eV. The search broke down there, so that is no result. Its band had its highest image at 2.36 eV when given up, which is no result either. Every barrier, place, length and energy here, but the perfect crystal's, comes from structures that the learned potential relaxed and DFT didn't. Fixed settings of the search for hops, unless a run says otherwise: BFGS relaxes the defect's forms to 0.015 eV/Å or for 150 steps, whichever comes first. A band starts with 5 to 9 images between its ends, and has springs of 1 eV/Å² and the improved tangent. FIRE moves it to 0.3 eV/Å or for 25 steps, and then, with its top image climbing and looser limits for the others, to 0.04 eV/Å or for 80 steps. A band that passes a resting place is split there. A top image that hasn't settled is then moved on its own, by BFGS. A hop is given up if its ends relax to other places, if over 0.12 eV/Å is left on its top image, or if an atom jumps over 2.2 Å between images. In a larger cell BFGS relaxes each form and saddle to 0.01 eV/Å or for 110 steps, with a saddle kept from moving along its band. Any band still running 120 minutes into the search is stopped, and so is any relaxation at 180 minutes. Within one search, any second potential only recalculates the energies, with no atom moved, and its figures aren't given here.", "The remaining notes are on the crystal's structure and ground state.", "The ground state's bands, in r²SCAN+rVV10, touch or overlap only slightly, and that functional can close a real gap."]}, "run_times": {"this_calculation": ["The learned potential PET-MAD, relaxations and nudged elastic bands for a vacancy's hops (47 atoms, at least 1 path, minima and saddles relaxed again with 287 atoms): 10 min on 16 vCPUs (AMD EPYC).", "The learned potential PET-OMat, relaxations and nudged elastic bands for a vacancy's hops (47 atoms, at least 2 paths, minima and saddles relaxed again with 287 atoms): 6.6 min on 16 vCPUs (Intel Xeon).", "Together these used 4.5 vCPU-hours."]}}